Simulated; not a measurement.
{"series": "Responses to fields and strains: HfO2 with 4 Ce on cation sites, in a cell of 32 formula units, stress-free", "what_changes": "the dopants' arrangement", "about": "These values are gathered from the members' own records, and the series may have further members that aren't given here. A pair of members is compared in the methods that have both. The methods disagree on it if two put it in opposite orders, each by more than any stated margin, and it's otherwise too close to tell if one is within that margin. Signs are counted likewise. A percentage is null where the mean size is within the margin. Agreement between methods doesn't show that they're right.", "quantities": [{"quantity": "the polar phase's mean static permittivity", "methods_and_checks": ["DFT, for one domain at 0 K, from structures that the learned potential PET-MAD proposed. Each functional has its own relaxations. Against measurements, the static permittivity of stress-free cells in r²SCAN+rVV10 had errors of −31 to +145% (8 values) in HfO2 and its alloys and −11 to +27% (6 values) in ZrO2 and its alloys."], "members": [{"member": "in quasi-random arrangement 1", "r²SCAN+rVV10": 23.5, "r²SCAN": 24.3, "PBEsol": 25.0, "LDA": 23.8, "HSE06": 23.4}, {"member": "in quasi-random arrangement 2", "r²SCAN+rVV10": 23.5, "r²SCAN": 24.2, "PBEsol": 25.0, "LDA": 23.8, "HSE06": 23.3}, {"member": "in quasi-random arrangement 3", "r²SCAN+rVV10": 23.7, "r²SCAN": 24.4, "PBEsol": 25.2, "LDA": 24.1, "HSE06": 23.4}, {"member": "clustered on neighbouring sites", "r²SCAN+rVV10": 23.6, "r²SCAN": 24.4, "PBEsol": 25.2, "LDA": 23.9, "HSE06": 23.4}, {"member": "filling adjacent cation planes in turn, normal to the polar phase's a axis", "r²SCAN+rVV10": 23.4, "r²SCAN": 24.2, "PBEsol": 25.0, "LDA": 23.7, "HSE06": 23.3}, {"member": "filling adjacent cation planes in turn, normal to the polar phase's b axis", "r²SCAN+rVV10": 24.1, "r²SCAN": 24.8, "PBEsol": 25.7, "LDA": 24.5, "HSE06": 24.0}, {"member": "filling adjacent cation planes in turn, normal to the polar phase's c axis", "r²SCAN+rVV10": 23.7, "r²SCAN": 24.5, "PBEsol": 25.3, "LDA": 24.1, "HSE06": 23.5}], "agreement": {"margin": 0.2, "all methods": {"on_each_member's_sign": {"agree": 7, "disagree": 0}, "on_each_pair's_order": {"agree": 6, "disagree": 0, "too_close_to_tell": 15}}, "r²SCAN against r²SCAN+rVV10": {"on_each_member's_sign": {"agree": 7, "disagree": 0}, "on_each_pair's_order": {"agree": 7, "disagree": 0, "too_close_to_tell": 14}, "mean_difference": 0.757, "mean_absolute_difference_as_percent_of_the_mean_size": 3.2, "mean_absolute_difference_in_changes_between_members_as_percent_of_their_mean_size": 22.2}, "PBEsol against r²SCAN+rVV10": {"on_each_member's_sign": {"agree": 7, "disagree": 0}, "on_each_pair's_order": {"agree": 7, "disagree": 0, "too_close_to_tell": 14}, "mean_difference": 1.56, "mean_absolute_difference_as_percent_of_the_mean_size": 6.6, "mean_absolute_difference_in_changes_between_members_as_percent_of_their_mean_size": 22.2}, "LDA against r²SCAN+rVV10": {"on_each_member's_sign": {"agree": 7, "disagree": 0}, "on_each_pair's_order": {"agree": 8, "disagree": 0, "too_close_to_tell": 13}, "mean_difference": 0.343, "mean_absolute_difference_as_percent_of_the_mean_size": 1.5, "mean_absolute_difference_in_changes_between_members_as_percent_of_their_mean_size": 22.2}, "HSE06 against r²SCAN+rVV10": {"on_each_member's_sign": {"agree": 7, "disagree": 0}, "on_each_pair's_order": {"agree": 6, "disagree": 0, "too_close_to_tell": 15}, "mean_difference": -0.171, "mean_absolute_difference_as_percent_of_the_mean_size": 0.7, "mean_absolute_difference_in_changes_between_members_as_percent_of_their_mean_size": 33.3}}}, {"quantity": "the polar phase's e33, in C/m²", "methods_and_checks": ["DFT, for one domain at 0 K, from structures that the learned potential PET-MAD proposed. Each functional has its own relaxations. Signs are for an axis along the polarisation, as counted from the fluorite structure. This quantity wasn't checked against measurements in HfO2 or ZrO2."], "members": [{"member": "in quasi-random arrangement 1", "r²SCAN+rVV10": -1.57, "r²SCAN": -1.42, "PBEsol": -1.47, "LDA": -1.6, "HSE06": -1.43}, {"member": "in quasi-random arrangement 2", "r²SCAN+rVV10": -1.62, "r²SCAN": -1.45, "PBEsol": -1.51, "LDA": -1.69, "HSE06": -1.43}, {"member": "in quasi-random arrangement 3", "r²SCAN+rVV10": -1.64, "r²SCAN": -1.46, "PBEsol": -1.53, "LDA": -1.72, "HSE06": -1.45}, {"member": "clustered on neighbouring sites", "r²SCAN+rVV10": -1.57, "r²SCAN": -1.42, "PBEsol": -1.46, "LDA": -1.6, "HSE06": -1.42}, {"member": "filling adjacent cation planes in turn, normal to the polar phase's a axis", "r²SCAN+rVV10": -1.8, "r²SCAN": -1.62, "PBEsol": -1.71, "LDA": -1.94, "HSE06": -1.6}, {"member": "filling adjacent cation planes in turn, normal to the polar phase's b axis", "r²SCAN+rVV10": -1.81, "r²SCAN": -1.61, "PBEsol": -1.65, "LDA": -1.77, "HSE06": -1.59}, {"member": "filling adjacent cation planes in turn, normal to the polar phase's c axis", "r²SCAN+rVV10": -1.54, "r²SCAN": -1.38, "PBEsol": -1.44, "LDA": -1.59, "HSE06": -1.36}], "agreement": {"margin": 0.015, "all methods": {"on_each_member's_sign": {"agree": 7, "disagree": 0}, "on_each_pair's_order": {"agree": 14, "disagree": 0, "too_close_to_tell": 7}}, "r²SCAN against r²SCAN+rVV10": {"on_each_member's_sign": {"agree": 7, "disagree": 0}, "on_each_pair's_order": {"agree": 18, "disagree": 0, "too_close_to_tell": 3}, "mean_difference": 0.17, "mean_absolute_difference_as_percent_of_the_mean_size": 10.3, "mean_absolute_difference_in_changes_between_members_as_percent_of_their_mean_size": 17.2}, "PBEsol against r²SCAN+rVV10": {"on_each_member's_sign": {"agree": 7, "disagree": 0}, "on_each_pair's_order": {"agree": 19, "disagree": 0, "too_close_to_tell": 2}, "mean_difference": 0.111, "mean_absolute_difference_as_percent_of_the_mean_size": 6.8, "mean_absolute_difference_in_changes_between_members_as_percent_of_their_mean_size": 17.9}, "LDA against r²SCAN+rVV10": {"on_each_member's_sign": {"agree": 7, "disagree": 0}, "on_each_pair's_order": {"agree": 17, "disagree": 0, "too_close_to_tell": 4}, "mean_difference": -0.0514, "mean_absolute_difference_as_percent_of_the_mean_size": 3.8, "mean_absolute_difference_in_changes_between_members_as_percent_of_their_mean_size": 50.7}, "HSE06 against r²SCAN+rVV10": {"on_each_member's_sign": {"agree": 7, "disagree": 0}, "on_each_pair's_order": {"agree": 17, "disagree": 0, "too_close_to_tell": 4}, "mean_difference": 0.181, "mean_absolute_difference_as_percent_of_the_mean_size": 11.0, "mean_absolute_difference_in_changes_between_members_as_percent_of_their_mean_size": 26.1}}}, {"quantity": "the polar phase's d33 with its plane clamped, in pm/V", "methods_and_checks": ["DFT, for one domain at 0 K, from structures that the learned potential PET-MAD proposed. Each functional has its own relaxations. Signs are for an axis along the polarisation, as counted from the fluorite structure. This quantity wasn't checked against measurements in HfO2 or ZrO2."], "members": [{"member": "in quasi-random arrangement 1", "r²SCAN+rVV10": -4.07, "r²SCAN": -3.66, "PBEsol": -3.93, "LDA": -4.12, "HSE06": -3.59}, {"member": "in quasi-random arrangement 2", "r²SCAN+rVV10": -4.28, "r²SCAN": -3.78, "PBEsol": -4.1, "LDA": -4.45, "HSE06": -3.61}, {"member": "in quasi-random arrangement 3", "r²SCAN+rVV10": -4.26, "r²SCAN": -3.76, "PBEsol": -4.12, "LDA": -4.44, "HSE06": -3.63}, {"member": "clustered on neighbouring sites", "r²SCAN+rVV10": -4.02, "r²SCAN": -3.62, "PBEsol": -3.89, "LDA": -4.09, "HSE06": -3.53}, {"member": "filling adjacent cation planes in turn, normal to the polar phase's a axis", "r²SCAN+rVV10": -4.88, "r²SCAN": -4.33, "PBEsol": -4.79, "LDA": -5.32, "HSE06": -4.11}, {"member": "filling adjacent cation planes in turn, normal to the polar phase's b axis", "r²SCAN+rVV10": -4.86, "r²SCAN": -4.24, "PBEsol": -4.51, "LDA": -4.66, "HSE06": -4.06}, {"member": "filling adjacent cation planes in turn, normal to the polar phase's c axis", "r²SCAN+rVV10": -3.97, "r²SCAN": -3.51, "PBEsol": -3.83, "LDA": -4.07, "HSE06": -3.35}], "agreement": {"margin": 0.05, "all methods": {"on_each_member's_sign": {"agree": 7, "disagree": 0}, "on_each_pair's_order": {"agree": 14, "disagree": 0, "too_close_to_tell": 7}}, "r²SCAN against r²SCAN+rVV10": {"on_each_member's_sign": {"agree": 7, "disagree": 0}, "on_each_pair's_order": {"agree": 17, "disagree": 0, "too_close_to_tell": 4}, "mean_difference": 0.491, "mean_absolute_difference_as_percent_of_the_mean_size": 11.3, "mean_absolute_difference_in_changes_between_members_as_percent_of_their_mean_size": 21.2}, "PBEsol against r²SCAN+rVV10": {"on_each_member's_sign": {"agree": 7, "disagree": 0}, "on_each_pair's_order": {"agree": 17, "disagree": 0, "too_close_to_tell": 4}, "mean_difference": 0.167, "mean_absolute_difference_as_percent_of_the_mean_size": 3.9, "mean_absolute_difference_in_changes_between_members_as_percent_of_their_mean_size": 19.0}, "LDA against r²SCAN+rVV10": {"on_each_member's_sign": {"agree": 7, "disagree": 0}, "on_each_pair's_order": {"agree": 16, "disagree": 0, "too_close_to_tell": 5}, "mean_difference": -0.116, "mean_absolute_difference_as_percent_of_the_mean_size": 4.0, "mean_absolute_difference_in_changes_between_members_as_percent_of_their_mean_size": 49.4}, "HSE06 against r²SCAN+rVV10": {"on_each_member's_sign": {"agree": 7, "disagree": 0}, "on_each_pair's_order": {"agree": 15, "disagree": 0, "too_close_to_tell": 6}, "mean_difference": 0.637, "mean_absolute_difference_as_percent_of_the_mean_size": 14.7, "mean_absolute_difference_in_changes_between_members_as_percent_of_their_mean_size": 34.0}}}, {"quantity": "the tetragonal phase's mean static permittivity", "methods_and_checks": ["DFT, for one domain at 0 K, from structures that the learned potential PET-MAD proposed. Each functional has its own relaxations. Against measurements, the static permittivity of stress-free cells in r²SCAN+rVV10 had errors of −31 to +145% (8 values) in HfO2 and its alloys and −11 to +27% (6 values) in ZrO2 and its alloys."], "members": [{"member": "in quasi-random arrangement 1", "note": "In every method the tetragonal cell has distorted with the cell's own period, and only 21 to 25% of the Hf and Zr that could have eight bonds keep them. That can halve its permittivity.", "r²SCAN+rVV10": 26.3, "r²SCAN": 27.4, "PBEsol": 28.5, "LDA": 26.8, "HSE06": 26.9}, {"member": "in quasi-random arrangement 2", "note": "In every method the tetragonal cell has distorted with the cell's own period, and only 32 to 50% of the Hf and Zr that could have eight bonds keep them. That can halve its permittivity. The tetragonal phase's ions don't respond linearly to fields of ±1 MV/cm in r²SCAN+rVV10, so its linear values may hold only for much smaller ones.", "r²SCAN": 37.0, "PBEsol": 39.0, "LDA": 41.1, "HSE06": 36.0}, {"member": "in quasi-random arrangement 3", "note": "In every method the tetragonal cell has distorted with the cell's own period, and only 18 to 43% of the Hf and Zr that could have eight bonds keep them. That can halve its permittivity. In r²SCAN+rVV10 the tetragonal cell would deform if it were wholly free, so its permittivity is only that of a held cell. The other methods weren't tested for that.", "PBEsol": 41.5, "LDA": 33.8, "HSE06": 26.7}, {"member": "clustered on neighbouring sites", "note": "In every method the tetragonal cell has distorted with the cell's own period, and only 32 to 79% of the Hf and Zr that could have eight bonds keep them. That can halve its permittivity. In r²SCAN+rVV10 the tetragonal cell would deform if it were wholly free, so its permittivity is only that of a held cell. The other methods weren't tested for that.", "PBEsol": 83.9, "LDA": 49.4, "HSE06": 27.9}, {"member": "filling adjacent cation planes in turn, normal to the polar phase's a axis", "note": "No value in r²SCAN+rVV10. It distorted past our own limits for counting it as that phase."}, {"member": "filling adjacent cation planes in turn, normal to the polar phase's b axis", "note": "In r²SCAN the tetragonal cell has distorted with the cell's own period, and only 50% of the Hf and Zr that could have eight bonds keep them. That can halve its permittivity. The other methods are in a less distorted form. The tetragonal phase's atoms moved further after its cell was relaxed, which leaves a stress of 2.2 GPa in r²SCAN.", "r²SCAN+rVV10": 77.7, "r²SCAN": 52.4, "PBEsol": 77.9, "LDA": 52.2, "HSE06": 85.3}, {"member": "filling adjacent cation planes in turn, normal to the polar phase's c axis", "note": "In every method the tetragonal cell has distorted with the cell's own period, and only 32 to 36% of the Hf and Zr that could have eight bonds keep them. That can halve its permittivity.", "r²SCAN+rVV10": 29.0, "r²SCAN": 30.8, "PBEsol": 30.9, "LDA": 29.0, "HSE06": 30.7}]}, {"quantity": "the monoclinic phase's mean static permittivity", "methods_and_checks": ["DFT, for one domain at 0 K, from structures that the learned potential PET-MAD proposed. Each functional has its own relaxations. Against measurements, the static permittivity of stress-free cells in r²SCAN+rVV10 had errors of −31 to +145% (8 values) in HfO2 and its alloys and −11 to +27% (6 values) in ZrO2 and its alloys."], "members": [{"member": "in quasi-random arrangement 1", "r²SCAN+rVV10": 19.1, "r²SCAN": 19.6, "PBEsol": 20.1, "LDA": 19.2, "HSE06": 18.7}, {"member": "in quasi-random arrangement 2", "r²SCAN+rVV10": 19.2, "r²SCAN": 19.7, "PBEsol": 20.1, "LDA": 19.2, "HSE06": 18.8}, {"member": "in quasi-random arrangement 3", "r²SCAN+rVV10": 19.1, "r²SCAN": 19.6, "PBEsol": 20.1, "LDA": 19.2, "HSE06": 18.7}, {"member": "clustered on neighbouring sites", "r²SCAN+rVV10": 19.3, "r²SCAN": 19.9, "PBEsol": 20.3, "LDA": 19.3, "HSE06": 18.9}, {"member": "filling adjacent cation planes in turn, normal to the polar phase's a axis", "r²SCAN+rVV10": 19.1, "r²SCAN": 19.5, "PBEsol": 20.1, "LDA": 19.2, "HSE06": 18.7}, {"member": "filling adjacent cation planes in turn, normal to the polar phase's b axis", "note": "No value in r²SCAN+rVV10. It distorted past our own limits for counting it as that phase."}, {"member": "filling adjacent cation planes in turn, normal to the polar phase's c axis", "r²SCAN+rVV10": 19.2, "r²SCAN": 19.6, "PBEsol": 20.1, "LDA": 19.2, "HSE06": 18.8}], "agreement": {"margin": 0.2, "all methods": {"on_each_member's_sign": {"agree": 6, "disagree": 0}, "on_each_pair's_order": {"agree": 0, "disagree": 0, "too_close_to_tell": 15}}, "r²SCAN against r²SCAN+rVV10": {"on_each_member's_sign": {"agree": 6, "disagree": 0}, "on_each_pair's_order": {"agree": 0, "disagree": 0, "too_close_to_tell": 15}, "mean_difference": 0.483, "mean_absolute_difference_as_percent_of_the_mean_size": 2.5, "mean_absolute_difference_in_changes_between_members_as_percent_of_their_mean_size": null}, "PBEsol against r²SCAN+rVV10": {"on_each_member's_sign": {"agree": 6, "disagree": 0}, "on_each_pair's_order": {"agree": 0, "disagree": 0, "too_close_to_tell": 15}, "mean_difference": 0.967, "mean_absolute_difference_as_percent_of_the_mean_size": 5.0, "mean_absolute_difference_in_changes_between_members_as_percent_of_their_mean_size": null}, "LDA against r²SCAN+rVV10": {"on_each_member's_sign": {"agree": 6, "disagree": 0}, "on_each_pair's_order": {"agree": 0, "disagree": 0, "too_close_to_tell": 15}, "mean_difference": 0.05, "mean_absolute_difference_as_percent_of_the_mean_size": 0.3, "mean_absolute_difference_in_changes_between_members_as_percent_of_their_mean_size": null}, "HSE06 against r²SCAN+rVV10": {"on_each_member's_sign": {"agree": 6, "disagree": 0}, "on_each_pair's_order": {"agree": 0, "disagree": 0, "too_close_to_tell": 15}, "mean_difference": -0.4, "mean_absolute_difference_as_percent_of_the_mean_size": 2.1, "mean_absolute_difference_in_changes_between_members_as_percent_of_their_mean_size": null}}}]}